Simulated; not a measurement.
{"series": "F atoms in place of O in amorphous In–Ga–Zn oxides with In:Ga = 2:1", "what_changes": "Zn's share of the cations, and the rate of cooling where the members' names differ in it", "about": "These values are gathered from the members' own records, and the series may have further members that aren't given here. A pair of members is compared in the methods that have both. The methods disagree on it if two put it in opposite orders, each by more than any stated margin, and it's otherwise too close to tell if one is within that margin. Signs are counted likewise. A percentage is null where the mean size is within the margin. Agreement between methods doesn't show that they're right.", "quantities": [{"quantity": "the mean over sites of the barrier of the lowest hop found at charge +1 (F moves to another place), in eV", "methods_and_checks": ["Plane-wave PAW DFT in our DFT code, in periodic amorphous cells of about 72 metal atoms that a learned potential quenched and r²SCAN relaxed. r²SCAN found the structures, and the hybrids are single points there. DD-PBE0 has 1/ε∞ of exact exchange, and HISS is a double range-separated hybrid. Each site is an O that was chosen at random, apart from its cell's others. \"HSE06, relaxed\" is no single point, but has each structure converged again in HSE06. At each charge DFT relaxed starting structures about the site. Where a first round of those gave a form of the wanted sort, with an even number of electrons, a learned potential proposed more. The lowest form of that sort was taken, which needn't be the lowest in the cell. Where hops were searched, it then settled, step by step, into any lower minimum that it reaches with its charge kept, either over less than 0.2 eV or, if that minimum is no hop away, by a way no higher than its lowest hop. The film wasn't annealed about it. At +1 it's the ion F⁻ at the chosen O's site, or within 2.5 Å of it. At −1, r²SCAN searched for a form that traps two further electrons on metals, of which one lies within 4.2 Å of that site or of the ion. Where there is none, or the level (+1/−1) lies over the conduction edge, it's a shallow donor as far as this search shows, and any such trap is at most metastable. Its starts had the ion at or beside its site, so that form and level are for an ion that has had no time to diffuse away. Parting into a neutral vacancy and a distant ion is often lower, and is estimated apart, where both were calculated. That adds the vacancy's formation energy to that of the added ion that is its cell's lowest in r²SCAN, with no interaction or barrier. Charge 0 wasn't searched, since all three traps of one electron that we tested gave it to the band in a larger cell. A hop moves the defect by over 1.5 Å, or changes which anions are bonded to each other. It keeps its charge all the way, and in r²SCAN has a barrier back of at least 0.15 eV. Ways on which the charge leaves for a band weren't aimed at, and don't count. A move of under 2.5 Å counts only if the ion both loses a metal and gains one. Changing places with an O was hardly searched. A hop may only cross the void that it's in, and leaving that can take several times as much, so the lowest doesn't show how mobile it is. Its hops were aimed at places between the film's atoms. Most leave its own site vacant, though an O may move in. Those by way of a second vacancy, which may be far lower, weren't searched. A hop's barrier is r²SCAN's highest saddle over the start, with no zero-point energy or correction for images. Where it has several, those within 0.1 eV of that one were tested too, and some lower ones, as where its prefactor is large. Its rate adds the waiting time over any of them that lengthens the wait by a quarter or more in some method. An untested one may still be the slowest. A rate is along that one way, and counts no time in any minimum but the start. A hop's end may fall further. A single hop may be undone, so these aren't the activation energies of diffusion. A hop is a site's lowest of its sort in r²SCAN, even where the defect would sooner ionise. A site has no value where none of that sort was converged, and may have none where its search suggests a lower one, so those that have one needn't be typical. Nor has it one in a method in which the hop is shallow, with a filled level at its start or a counted saddle over the conduction edge or within 0.3 eV of it. Of a site's hops that end with the same sort of bonds among anions, only the lowest counts, and none does where a lower way was left unjoined. Two sites that lead to one form and hop count once. The methods share their sites, so they can agree on a difference that is only the sites' scatter. At 14 sites of seven such defects in two compositions, r²SCAN's search was repeated with about twice the starts and paths. Two, of F and Cl in an O's place, found lower starts and hadn't ended. Of the others' 14 lowest barriers, eight stayed within 0.05 eV, and six fell, by 3 to 23%, so a lower hop is often missed. Converged again in cells four times as large, in r²SCAN at the lower cutoff, 13 barriers moved by 0.06 eV (root mean square; 4% of their mean), and one of them by about 20%. Another, which moves 26 atoms, didn't converge there. At the same structures, 94 r²SCAN barriers, none of them O₂'s, differed in VASP by 0.05 eV (root mean square; 4% of their mean), and the oxide ion's by 9%. Against the RPA at the same structures, 131 barriers of F, Cl, N₂ and the oxide ion differed by 8% in r²SCAN, 4% in HSE06, 5% in DD-PBE0 and 14% in HISS (root mean squares, over their mean of 1.3 eV). These defects' prefactors weren't tested, and nor was the harmonic approximation. We know of no measured barrier or rate that is surely this defect's, so these values are unchecked."], "members": [{"member": "In:Ga:Zn = 2:1:0, cooled at 10 K/ps", "note": "Over 13 of 16 sites, with a standard error of about 0.20.", "r²SCAN": 1.43, "HSE06": 1.42, "DD-PBE0": 1.42, "HISS": 1.46, "HSE06, relaxed": 1.42}, {"member": "In:Ga:Zn = 2:1:1, cooled at 10 K/ps", "note": "Over 13 of 16 sites, with a standard error of about 0.17.", "r²SCAN": 1.78, "HSE06": 1.85, "DD-PBE0": 1.87, "HISS": 2.03, "HSE06, relaxed": 1.85}, {"member": "In:Ga:Zn = 4:2:3, cooled at 10 K/ps", "note": "Over 11 of 12 sites, with a standard error of about 0.11.", "r²SCAN": 1.62, "HSE06": 1.66, "DD-PBE0": 1.68, "HISS": 1.81, "HSE06, relaxed": 1.67}, {"member": "In:Ga:Zn = 2:1:2, cooled at 10 K/ps", "note": "Over 12 of 14 sites, with a standard error of about 0.19.", "r²SCAN": 1.39, "HSE06": 1.46, "DD-PBE0": 1.47, "HISS": 1.59, "HSE06, relaxed": 1.45}, {"member": "In:Ga:Zn = 2:1:3, cooled at 10 K/ps", "note": "Over 12 of 14 sites, with a standard error of about 0.23.", "r²SCAN": 1.72, "HSE06": 1.76, "DD-PBE0": 1.76, "HISS": 1.84, "HSE06, relaxed": 1.75}], "agreement": {"margin": 0.32, "all methods": {"on_each_member's_sign": {"agree": 5, "disagree": 0}, "on_each_pair's_order": {"agree": 2, "disagree": 0, "too_close_to_tell": 8}}, "HSE06 against r²SCAN": {"on_each_member's_sign": {"agree": 5, "disagree": 0}, "on_each_pair's_order": {"agree": 2, "disagree": 0, "too_close_to_tell": 8}, "mean_difference": 0.042, "mean_absolute_difference_as_percent_of_the_mean_size": 2.9, "mean_absolute_difference_in_changes_between_members_as_percent_of_their_mean_size": null}, "DD-PBE0 against r²SCAN": {"on_each_member's_sign": {"agree": 5, "disagree": 0}, "on_each_pair's_order": {"agree": 2, "disagree": 0, "too_close_to_tell": 8}, "mean_difference": 0.052, "mean_absolute_difference_as_percent_of_the_mean_size": 3.5, "mean_absolute_difference_in_changes_between_members_as_percent_of_their_mean_size": null}, "HISS against r²SCAN": {"on_each_member's_sign": {"agree": 5, "disagree": 0}, "on_each_pair's_order": {"agree": 2, "disagree": 0, "too_close_to_tell": 8}, "mean_difference": 0.158, "mean_absolute_difference_as_percent_of_the_mean_size": 9.9, "mean_absolute_difference_in_changes_between_members_as_percent_of_their_mean_size": null}, "HSE06, relaxed against r²SCAN": {"on_each_member's_sign": {"agree": 5, "disagree": 0}, "on_each_pair's_order": {"agree": 2, "disagree": 0, "too_close_to_tell": 8}, "mean_difference": 0.04, "mean_absolute_difference_as_percent_of_the_mean_size": 2.8, "mean_absolute_difference_in_changes_between_members_as_percent_of_their_mean_size": null}}}, {"quantity": "the mean over sites of log10 of the rate per second of the lowest hop found at charge +1 (F moves to another place), at 400 °C", "methods_and_checks": ["Plane-wave PAW DFT in our DFT code, in periodic amorphous cells of about 72 metal atoms that a learned potential quenched and r²SCAN relaxed. r²SCAN found the structures, and the hybrids are single points there. DD-PBE0 has 1/ε∞ of exact exchange, and HISS is a double range-separated hybrid. Each site is an O that was chosen at random, apart from its cell's others. \"HSE06, relaxed\" is no single point, but has each structure converged again in HSE06. At each charge DFT relaxed starting structures about the site. Where a first round of those gave a form of the wanted sort, with an even number of electrons, a learned potential proposed more. The lowest form of that sort was taken, which needn't be the lowest in the cell. Where hops were searched, it then settled, step by step, into any lower minimum that it reaches with its charge kept, either over less than 0.2 eV or, if that minimum is no hop away, by a way no higher than its lowest hop. The film wasn't annealed about it. At +1 it's the ion F⁻ at the chosen O's site, or within 2.5 Å of it. At −1, r²SCAN searched for a form that traps two further electrons on metals, of which one lies within 4.2 Å of that site or of the ion. Where there is none, or the level (+1/−1) lies over the conduction edge, it's a shallow donor as far as this search shows, and any such trap is at most metastable. Its starts had the ion at or beside its site, so that form and level are for an ion that has had no time to diffuse away. Parting into a neutral vacancy and a distant ion is often lower, and is estimated apart, where both were calculated. That adds the vacancy's formation energy to that of the added ion that is its cell's lowest in r²SCAN, with no interaction or barrier. Charge 0 wasn't searched, since all three traps of one electron that we tested gave it to the band in a larger cell. A hop moves the defect by over 1.5 Å, or changes which anions are bonded to each other. It keeps its charge all the way, and in r²SCAN has a barrier back of at least 0.15 eV. Ways on which the charge leaves for a band weren't aimed at, and don't count. A move of under 2.5 Å counts only if the ion both loses a metal and gains one. Changing places with an O was hardly searched. A hop may only cross the void that it's in, and leaving that can take several times as much, so the lowest doesn't show how mobile it is. Its hops were aimed at places between the film's atoms. Most leave its own site vacant, though an O may move in. Those by way of a second vacancy, which may be far lower, weren't searched. A hop's barrier is r²SCAN's highest saddle over the start, with no zero-point energy or correction for images. Where it has several, those within 0.1 eV of that one were tested too, and some lower ones, as where its prefactor is large. Its rate adds the waiting time over any of them that lengthens the wait by a quarter or more in some method. An untested one may still be the slowest. A rate is along that one way, and counts no time in any minimum but the start. A hop's end may fall further. A single hop may be undone, so these aren't the activation energies of diffusion. A hop is a site's lowest of its sort in r²SCAN, even where the defect would sooner ionise. A site has no value where none of that sort was converged, and may have none where its search suggests a lower one, so those that have one needn't be typical. Nor has it one in a method in which the hop is shallow, with a filled level at its start or a counted saddle over the conduction edge or within 0.3 eV of it. Of a site's hops that end with the same sort of bonds among anions, only the lowest counts, and none does where a lower way was left unjoined. Rates are from harmonic transition-state theory with quantum modes and no thermal expansion, times Skodje and Truhlar's tunnelling factor for a parabolic barrier. A prefactor is one saddle's rate divided by exp(−barrier/kT), so it includes the zero-point energy, which the barrier leaves out. Every method's rate has r²SCAN's prefactor, in which any other mode within 15 cm⁻¹ of zero counts as 15. Two sites that lead to one form and hop count once. The methods share their sites, so they can agree on a difference that is only the sites' scatter. At 14 sites of seven such defects in two compositions, r²SCAN's search was repeated with about twice the starts and paths. Two, of F and Cl in an O's place, found lower starts and hadn't ended. Of the others' 14 lowest barriers, eight stayed within 0.05 eV, and six fell, by 3 to 23%, so a lower hop is often missed. Converged again in cells four times as large, in r²SCAN at the lower cutoff, 13 barriers moved by 0.06 eV (root mean square; 4% of their mean), and one of them by about 20%. Another, which moves 26 atoms, didn't converge there. At the same structures, 94 r²SCAN barriers, none of them O₂'s, differed in VASP by 0.05 eV (root mean square; 4% of their mean), and the oxide ion's by 9%. Against the RPA at the same structures, 131 barriers of F, Cl, N₂ and the oxide ion differed by 8% in r²SCAN, 4% in HSE06, 5% in DD-PBE0 and 14% in HISS (root mean squares, over their mean of 1.3 eV). These defects' prefactors weren't tested, and nor was the harmonic approximation. We know of no measured barrier or rate that is surely this defect's, so these values are unchecked."], "members": [{"member": "In:Ga:Zn = 2:1:0, cooled at 10 K/ps", "note": "Over 13 of 16 sites, with a standard error of about 1.54.", "r²SCAN": 2.6, "HSE06": 2.7, "DD-PBE0": 2.7, "HISS": 2.4, "HSE06, relaxed": 2.7}, {"member": "In:Ga:Zn = 2:1:1, cooled at 10 K/ps", "note": "Over 13 of 16 sites, with a standard error of about 1.19.", "r²SCAN": 0.3, "HSE06": -0.3, "DD-PBE0": -0.4, "HISS": -1.6, "HSE06, relaxed": -0.3}, {"member": "In:Ga:Zn = 4:2:3, cooled at 10 K/ps", "note": "Over 11 of 12 sites, with a standard error of about 0.86.", "r²SCAN": 1.1, "HSE06": 0.8, "DD-PBE0": 0.7, "HISS": -0.3, "HSE06, relaxed": 0.7}, {"member": "In:Ga:Zn = 2:1:2, cooled at 10 K/ps", "note": "Over 12 of 14 sites, with a standard error of about 1.56.", "r²SCAN": 2.8, "HSE06": 2.4, "DD-PBE0": 2.3, "HISS": 1.4, "HSE06, relaxed": 2.4}, {"member": "In:Ga:Zn = 2:1:3, cooled at 10 K/ps", "note": "Over 11 of 14 sites, with a standard error of about 1.66. Those that have it needn't be typical.", "r²SCAN": -1.3, "HSE06": -1.6, "DD-PBE0": -1.6, "HISS": -2.1, "HSE06, relaxed": -1.6}], "agreement": {"margin": 2.35, "all methods": {"on_each_member's_sign": {"agree": 1, "disagree": 0, "too_close_to_tell": 4}, "on_each_pair's_order": {"agree": 3, "disagree": 0, "too_close_to_tell": 7}}, "HSE06 against r²SCAN": {"on_each_member's_sign": {"agree": 2, "disagree": 0, "too_close_to_tell": 3}, "on_each_pair's_order": {"agree": 4, "disagree": 0, "too_close_to_tell": 6}, "mean_difference": -0.3, "mean_absolute_difference_as_percent_of_the_mean_size": null, "mean_absolute_difference_in_changes_between_members_as_percent_of_their_mean_size": null}, "DD-PBE0 against r²SCAN": {"on_each_member's_sign": {"agree": 1, "disagree": 0, "too_close_to_tell": 4}, "on_each_pair's_order": {"agree": 3, "disagree": 0, "too_close_to_tell": 7}, "mean_difference": -0.36, "mean_absolute_difference_as_percent_of_the_mean_size": null, "mean_absolute_difference_in_changes_between_members_as_percent_of_their_mean_size": null}, "HISS against r²SCAN": {"on_each_member's_sign": {"agree": 1, "disagree": 0, "too_close_to_tell": 4}, "on_each_pair's_order": {"agree": 3, "disagree": 0, "too_close_to_tell": 7}, "mean_difference": -1.14, "mean_absolute_difference_as_percent_of_the_mean_size": null, "mean_absolute_difference_in_changes_between_members_as_percent_of_their_mean_size": null}, "HSE06, relaxed against r²SCAN": {"on_each_member's_sign": {"agree": 2, "disagree": 0, "too_close_to_tell": 3}, "on_each_pair's_order": {"agree": 3, "disagree": 0, "too_close_to_tell": 7}, "mean_difference": -0.32, "mean_absolute_difference_as_percent_of_the_mean_size": null, "mean_absolute_difference_in_changes_between_members_as_percent_of_their_mean_size": null}}}, {"quantity": "the mean over sites of the level (+1/−1) from the conduction edge, in eV", "methods_and_checks": ["Plane-wave PAW DFT in our DFT code, in periodic amorphous cells of about 72 metal atoms that a learned potential quenched and r²SCAN relaxed. r²SCAN found the structures, and the hybrids are single points there. DD-PBE0 has 1/ε∞ of exact exchange, and HISS is a double range-separated hybrid. Each site is an O that was chosen at random, apart from its cell's others. \"HSE06, relaxed\" is no single point, but has each structure converged again in HSE06. At each charge DFT relaxed starting structures about the site. Where a first round of those gave a form of the wanted sort, with an even number of electrons, a learned potential proposed more. The lowest form of that sort was taken, which needn't be the lowest in the cell. Where hops were searched, it then settled, step by step, into any lower minimum that it reaches with its charge kept, either over less than 0.2 eV or, if that minimum is no hop away, by a way no higher than its lowest hop. The film wasn't annealed about it. At +1 it's the ion F⁻ at the chosen O's site, or within 2.5 Å of it. At −1, r²SCAN searched for a form that traps two further electrons on metals, of which one lies within 4.2 Å of that site or of the ion. Where there is none, or the level (+1/−1) lies over the conduction edge, it's a shallow donor as far as this search shows, and any such trap is at most metastable. Its starts had the ion at or beside its site, so that form and level are for an ion that has had no time to diffuse away. Parting into a neutral vacancy and a distant ion is often lower, and is estimated apart, where both were calculated. That adds the vacancy's formation energy to that of the added ion that is its cell's lowest in r²SCAN, with no interaction or barrier. Charge 0 wasn't searched, since all three traps of one electron that we tested gave it to the band in a larger cell. A formation energy has the Fermi level at the same method's conduction edge, counts F from ½F₂ and O from ½O₂ at rest, and has Kumagai and Oba's correction for a charge's images. A level (q/q′) is the Fermi level at which those charges' lowest forms tie. Unless they say otherwise, levels are counted from the same method's conduction edge in the perfect cell, with its atoms at rest, so a positive one is in the band. The valence edge is that cell's highest filled level, and a level under it means that the holes would rather be in the band. Two charges' forms may lie at different places, and what is calculated from both then includes the energy of that move. A site that has no such form, as one that traps nothing, has no value. Two sites that lead to one form count once. The methods share their sites, so they can agree on a difference that is only the sites' scatter. At 30 sites of ten such defects in three compositions, r²SCAN's search was repeated with up to twice the starts and other random shakes. Of their 55 forms, 51 kept their energy within 0.05 eV. The other four differed by 0.3 to 0.5 eV (20 to 35% of r²SCAN's mean gap), two each way, so a search can miss a lower form. The two that fell were among the five traps beside F or Cl, so the level (+1/−1) may well be too high, there by 0.15 eV. In cells four times as large, relaxed again in r²SCAN at the lower cutoff and with no new search, 55 formation energies moved by 0.13 eV, and 39 levels by 0.12 (root mean squares; both about 9% of that gap). Those of charged added O, of two holes and of two trapped electrons moved by up to 0.5. At the same structures, 16 r²SCAN levels differed in VASP by 0.04 eV, and 47 formation energies by 0.08 (root mean squares; 3 and 6% of that gap). From each method's conduction edge, 27 two-electron levels of added O, and of N, F or Cl in an O's place, lay on average 0.60 eV higher in r²SCAN than in the RPA with G₀W₀'s edge, and 0.42 higher in HSE06 (20 and 14% of G₀W₀'s gap). DD-PBE0's and HISS's differed from the RPA's by 2 and 4% of it (root mean squares). No energy or level of this defect in an amorphous film was compared with a measurement, so those and their trends with composition are unchecked. In crystals, the enthalpies of making ZnF₂ and GaF₃ from their metals' oxides and F₂, with O₂ given off, were compared with measured ones, at 298 K and with r²SCAN's harmonic modes. HSE06's were 2.5% off (0.05 eV for each F; a root mean square), within our bar of 0.2 eV, r²SCAN's and DD-PBE0's 3%, and HISS's 6%. In crystalline In₂O₃ and ZnO, r²SCAN's search found no form that traps further electrons. That agrees with measured films of In₂O₃ and (Mg,Zn)O, in which F is a shallow donor, though most of their F gives no carrier. HSE06's gap of amorphous InGaZnO₄ is 21% under measured ones, and DD-PBE0's and HISS's are 8 to 9% over."], "members": [{"member": "In:Ga:Zn = 2:1:0, cooled at 10 K/ps", "note": "Over 13 of 16 sites, with a standard error of about 0.10. At 9 of the 13 the trap is shallow in r²SCAN, and a larger cell may not hold it. Hops were searched at 16 sites, which lets a form settle lower.", "r²SCAN": 1.36, "HSE06": 1.18, "DD-PBE0": 0.85, "HISS": 0.86, "HSE06, relaxed": 1.14}, {"member": "In:Ga:Zn = 2:1:1, cooled at 10 K/ps", "note": "Over 13 of 16 sites, with a standard error of about 0.10. It leaves out the 1 at which r²SCAN found no trap. At 9 of the 13 the trap is shallow in r²SCAN, and a larger cell may not hold it. Hops were searched at 16 sites, which lets a form settle lower.", "r²SCAN": 1.02, "HSE06": 0.86, "DD-PBE0": 0.51, "HISS": 0.61, "HSE06, relaxed": 0.81}, {"member": "In:Ga:Zn = 4:2:3, cooled at 10 K/ps", "note": "Over 12 of 12 sites, with a standard error of about 0.06. At 11 of the 12 the trap is shallow in r²SCAN, and a larger cell may not hold it. Hops were searched at 11 sites, which lets a form settle lower.", "r²SCAN": 0.95, "HSE06": 0.77, "DD-PBE0": 0.42, "HISS": 0.5, "HSE06, relaxed": 0.73}, {"member": "In:Ga:Zn = 2:1:2, cooled at 10 K/ps", "note": "Over 13 of 14 sites, with a standard error of about 0.08. It leaves out the 1 at which r²SCAN found no trap. At 12 of the 13 the trap is shallow in r²SCAN, and a larger cell may not hold it. Hops were searched at 14 sites, which lets a form settle lower.", "r²SCAN": 1.16, "HSE06": 0.98, "DD-PBE0": 0.63, "HISS": 0.73}, {"member": "In:Ga:Zn = 2:1:3, cooled at 10 K/ps", "note": "Over 12 of 14 sites, with a standard error of about 0.10. At 11 of the 12 the trap is shallow in r²SCAN, and a larger cell may not hold it. Hops were searched at 14 sites, which lets a form settle lower.", "r²SCAN": 1.14, "HSE06": 0.98, "DD-PBE0": 0.65, "HISS": 0.74, "HSE06, relaxed": 0.94}], "agreement": {"margin": 0.14, "all methods": {"on_each_member's_sign": {"agree": 5, "disagree": 0}, "on_each_pair's_order": {"agree": 4, "disagree": 0, "too_close_to_tell": 6}}, "HSE06 against r²SCAN": {"on_each_member's_sign": {"agree": 5, "disagree": 0}, "on_each_pair's_order": {"agree": 6, "disagree": 0, "too_close_to_tell": 4}, "mean_difference": -0.172, "mean_absolute_difference_as_percent_of_the_mean_size": 15.3, "mean_absolute_difference_in_changes_between_members_as_percent_of_their_mean_size": 6.3}, "DD-PBE0 against r²SCAN": {"on_each_member's_sign": {"agree": 5, "disagree": 0}, "on_each_pair's_order": {"agree": 6, "disagree": 0, "too_close_to_tell": 4}, "mean_difference": -0.514, "mean_absolute_difference_as_percent_of_the_mean_size": 45.6, "mean_absolute_difference_in_changes_between_members_as_percent_of_their_mean_size": 10.4}, "HISS against r²SCAN": {"on_each_member's_sign": {"agree": 5, "disagree": 0}, "on_each_pair's_order": {"agree": 4, "disagree": 0, "too_close_to_tell": 6}, "mean_difference": -0.438, "mean_absolute_difference_as_percent_of_the_mean_size": 38.9, "mean_absolute_difference_in_changes_between_members_as_percent_of_their_mean_size": 25.0}, "HSE06, relaxed against r²SCAN": {"on_each_member's_sign": {"agree": 4, "disagree": 0}, "on_each_pair's_order": {"agree": 4, "disagree": 0, "too_close_to_tell": 2}, "mean_difference": -0.213, "mean_absolute_difference_as_percent_of_the_mean_size": 19.0, "mean_absolute_difference_in_changes_between_members_as_percent_of_their_mean_size": 5.2}}}, {"quantity": "the mean over sites of the formation energy at charge +1, in eV", "methods_and_checks": ["Plane-wave PAW DFT in our DFT code, in periodic amorphous cells of about 72 metal atoms that a learned potential quenched and r²SCAN relaxed. r²SCAN found the structures, and the hybrids are single points there. DD-PBE0 has 1/ε∞ of exact exchange, and HISS is a double range-separated hybrid. Each site is an O that was chosen at random, apart from its cell's others. \"HSE06, relaxed\" is no single point, but has each structure converged again in HSE06. At each charge DFT relaxed starting structures about the site. Where a first round of those gave a form of the wanted sort, with an even number of electrons, a learned potential proposed more. The lowest form of that sort was taken, which needn't be the lowest in the cell. Where hops were searched, it then settled, step by step, into any lower minimum that it reaches with its charge kept, either over less than 0.2 eV or, if that minimum is no hop away, by a way no higher than its lowest hop. The film wasn't annealed about it. At +1 it's the ion F⁻ at the chosen O's site, or within 2.5 Å of it. At −1, r²SCAN searched for a form that traps two further electrons on metals, of which one lies within 4.2 Å of that site or of the ion. Where there is none, or the level (+1/−1) lies over the conduction edge, it's a shallow donor as far as this search shows, and any such trap is at most metastable. Its starts had the ion at or beside its site, so that form and level are for an ion that has had no time to diffuse away. Parting into a neutral vacancy and a distant ion is often lower, and is estimated apart, where both were calculated. That adds the vacancy's formation energy to that of the added ion that is its cell's lowest in r²SCAN, with no interaction or barrier. Charge 0 wasn't searched, since all three traps of one electron that we tested gave it to the band in a larger cell. A formation energy has the Fermi level at the same method's conduction edge, counts F from ½F₂ and O from ½O₂ at rest, and has Kumagai and Oba's correction for a charge's images. A level (q/q′) is the Fermi level at which those charges' lowest forms tie. Unless they say otherwise, levels are counted from the same method's conduction edge in the perfect cell, with its atoms at rest, so a positive one is in the band. The valence edge is that cell's highest filled level, and a level under it means that the holes would rather be in the band. Two charges' forms may lie at different places, and what is calculated from both then includes the energy of that move. A site that has no such form, as one that traps nothing, has no value. Two sites that lead to one form count once. The methods share their sites, so they can agree on a difference that is only the sites' scatter. At 30 sites of ten such defects in three compositions, r²SCAN's search was repeated with up to twice the starts and other random shakes. Of their 55 forms, 51 kept their energy within 0.05 eV. The other four differed by 0.3 to 0.5 eV (20 to 35% of r²SCAN's mean gap), two each way, so a search can miss a lower form. The two that fell were among the five traps beside F or Cl, so the level (+1/−1) may well be too high, there by 0.15 eV. In cells four times as large, relaxed again in r²SCAN at the lower cutoff and with no new search, 55 formation energies moved by 0.13 eV, and 39 levels by 0.12 (root mean squares; both about 9% of that gap). Those of charged added O, of two holes and of two trapped electrons moved by up to 0.5. At the same structures, 16 r²SCAN levels differed in VASP by 0.04 eV, and 47 formation energies by 0.08 (root mean squares; 3 and 6% of that gap). From each method's conduction edge, 27 two-electron levels of added O, and of N, F or Cl in an O's place, lay on average 0.60 eV higher in r²SCAN than in the RPA with G₀W₀'s edge, and 0.42 higher in HSE06 (20 and 14% of G₀W₀'s gap). DD-PBE0's and HISS's differed from the RPA's by 2 and 4% of it (root mean squares). No energy or level of this defect in an amorphous film was compared with a measurement, so those and their trends with composition are unchecked. In crystals, the enthalpies of making ZnF₂ and GaF₃ from their metals' oxides and F₂, with O₂ given off, were compared with measured ones, at 298 K and with r²SCAN's harmonic modes. HSE06's were 2.5% off (0.05 eV for each F; a root mean square), within our bar of 0.2 eV, r²SCAN's and DD-PBE0's 3%, and HISS's 6%. In crystalline In₂O₃ and ZnO, r²SCAN's search found no form that traps further electrons. That agrees with measured films of In₂O₃ and (Mg,Zn)O, in which F is a shallow donor, though most of their F gives no carrier. HSE06's gap of amorphous InGaZnO₄ is 21% under measured ones, and DD-PBE0's and HISS's are 8 to 9% over."], "members": [{"member": "In:Ga:Zn = 2:1:0, cooled at 10 K/ps", "note": "Over 16 of 16 sites, with a standard error of about 0.09. Hops were searched at 16 sites, which lets a form settle lower.", "r²SCAN": -1.34, "HSE06": -1.18, "DD-PBE0": -0.84, "HISS": -0.81, "HSE06, relaxed": -1.12}, {"member": "In:Ga:Zn = 2:1:1, cooled at 10 K/ps", "note": "Over 16 of 16 sites, with a standard error of about 0.11. At 1 of the 16 sites r²SCAN found no trap for further electrons at the defect. Hops were searched at 16 sites, which lets a form settle lower.", "r²SCAN": -1.19, "HSE06": -0.98, "DD-PBE0": -0.62, "HISS": -0.6, "HSE06, relaxed": -0.93}, {"member": "In:Ga:Zn = 4:2:3, cooled at 10 K/ps", "note": "Over 12 of 12 sites, with a standard error of about 0.09. Hops were searched at 11 sites, which lets a form settle lower.", "r²SCAN": -1.22, "HSE06": -1.02, "DD-PBE0": -0.66, "HISS": -0.7, "HSE06, relaxed": -0.95}, {"member": "In:Ga:Zn = 2:1:2, cooled at 10 K/ps", "note": "Over 14 of 14 sites, with a standard error of about 0.09. At 1 of the 14 sites r²SCAN found no trap for further electrons at the defect. Hops were searched at 14 sites, which lets a form settle lower.", "r²SCAN": -1.21, "HSE06": -1.03, "DD-PBE0": -0.68, "HISS": -0.7}, {"member": "In:Ga:Zn = 2:1:3, cooled at 10 K/ps", "note": "Over 14 of 14 sites, with a standard error of about 0.13. Hops were searched at 14 sites, which lets a form settle lower.", "r²SCAN": -1.38, "HSE06": -1.21, "DD-PBE0": -0.87, "HISS": -0.89, "HSE06, relaxed": -1.17}], "agreement": {"margin": 0.18, "all methods": {"on_each_member's_sign": {"agree": 5, "disagree": 0}, "on_each_pair's_order": {"agree": 1, "disagree": 0, "too_close_to_tell": 9}}, "HSE06 against r²SCAN": {"on_each_member's_sign": {"agree": 5, "disagree": 0}, "on_each_pair's_order": {"agree": 1, "disagree": 0, "too_close_to_tell": 9}, "mean_difference": 0.184, "mean_absolute_difference_as_percent_of_the_mean_size": 14.5, "mean_absolute_difference_in_changes_between_members_as_percent_of_their_mean_size": null}, "DD-PBE0 against r²SCAN": {"on_each_member's_sign": {"agree": 5, "disagree": 0}, "on_each_pair's_order": {"agree": 1, "disagree": 0, "too_close_to_tell": 9}, "mean_difference": 0.534, "mean_absolute_difference_as_percent_of_the_mean_size": 42.1, "mean_absolute_difference_in_changes_between_members_as_percent_of_their_mean_size": null}, "HISS against r²SCAN": {"on_each_member's_sign": {"agree": 5, "disagree": 0}, "on_each_pair's_order": {"agree": 1, "disagree": 0, "too_close_to_tell": 9}, "mean_difference": 0.528, "mean_absolute_difference_as_percent_of_the_mean_size": 41.6, "mean_absolute_difference_in_changes_between_members_as_percent_of_their_mean_size": null}, "HSE06, relaxed against r²SCAN": {"on_each_member's_sign": {"agree": 4, "disagree": 0}, "on_each_pair's_order": {"agree": 1, "disagree": 0, "too_close_to_tell": 5}, "mean_difference": 0.24, "mean_absolute_difference_as_percent_of_the_mean_size": 18.7, "mean_absolute_difference_in_changes_between_members_as_percent_of_their_mean_size": null}}}, {"quantity": "the mean over sites of the formation energy at charge −1, in eV", "methods_and_checks": ["Plane-wave PAW DFT in our DFT code, in periodic amorphous cells of about 72 metal atoms that a learned potential quenched and r²SCAN relaxed. r²SCAN found the structures, and the hybrids are single points there. DD-PBE0 has 1/ε∞ of exact exchange, and HISS is a double range-separated hybrid. Each site is an O that was chosen at random, apart from its cell's others. \"HSE06, relaxed\" is no single point, but has each structure converged again in HSE06. At each charge DFT relaxed starting structures about the site. Where a first round of those gave a form of the wanted sort, with an even number of electrons, a learned potential proposed more. The lowest form of that sort was taken, which needn't be the lowest in the cell. Where hops were searched, it then settled, step by step, into any lower minimum that it reaches with its charge kept, either over less than 0.2 eV or, if that minimum is no hop away, by a way no higher than its lowest hop. The film wasn't annealed about it. At +1 it's the ion F⁻ at the chosen O's site, or within 2.5 Å of it. At −1, r²SCAN searched for a form that traps two further electrons on metals, of which one lies within 4.2 Å of that site or of the ion. Where there is none, or the level (+1/−1) lies over the conduction edge, it's a shallow donor as far as this search shows, and any such trap is at most metastable. Its starts had the ion at or beside its site, so that form and level are for an ion that has had no time to diffuse away. Parting into a neutral vacancy and a distant ion is often lower, and is estimated apart, where both were calculated. That adds the vacancy's formation energy to that of the added ion that is its cell's lowest in r²SCAN, with no interaction or barrier. Charge 0 wasn't searched, since all three traps of one electron that we tested gave it to the band in a larger cell. A formation energy has the Fermi level at the same method's conduction edge, counts F from ½F₂ and O from ½O₂ at rest, and has Kumagai and Oba's correction for a charge's images. A level (q/q′) is the Fermi level at which those charges' lowest forms tie. Unless they say otherwise, levels are counted from the same method's conduction edge in the perfect cell, with its atoms at rest, so a positive one is in the band. The valence edge is that cell's highest filled level, and a level under it means that the holes would rather be in the band. Two charges' forms may lie at different places, and what is calculated from both then includes the energy of that move. A site that has no such form, as one that traps nothing, has no value. Two sites that lead to one form count once. The methods share their sites, so they can agree on a difference that is only the sites' scatter. At 30 sites of ten such defects in three compositions, r²SCAN's search was repeated with up to twice the starts and other random shakes. Of their 55 forms, 51 kept their energy within 0.05 eV. The other four differed by 0.3 to 0.5 eV (20 to 35% of r²SCAN's mean gap), two each way, so a search can miss a lower form. The two that fell were among the five traps beside F or Cl, so the level (+1/−1) may well be too high, there by 0.15 eV. In cells four times as large, relaxed again in r²SCAN at the lower cutoff and with no new search, 55 formation energies moved by 0.13 eV, and 39 levels by 0.12 (root mean squares; both about 9% of that gap). Those of charged added O, of two holes and of two trapped electrons moved by up to 0.5. At the same structures, 16 r²SCAN levels differed in VASP by 0.04 eV, and 47 formation energies by 0.08 (root mean squares; 3 and 6% of that gap). From each method's conduction edge, 27 two-electron levels of added O, and of N, F or Cl in an O's place, lay on average 0.60 eV higher in r²SCAN than in the RPA with G₀W₀'s edge, and 0.42 higher in HSE06 (20 and 14% of G₀W₀'s gap). DD-PBE0's and HISS's differed from the RPA's by 2 and 4% of it (root mean squares). No energy or level of this defect in an amorphous film was compared with a measurement, so those and their trends with composition are unchecked. In crystals, the enthalpies of making ZnF₂ and GaF₃ from their metals' oxides and F₂, with O₂ given off, were compared with measured ones, at 298 K and with r²SCAN's harmonic modes. HSE06's were 2.5% off (0.05 eV for each F; a root mean square), within our bar of 0.2 eV, r²SCAN's and DD-PBE0's 3%, and HISS's 6%. In crystalline In₂O₃ and ZnO, r²SCAN's search found no form that traps further electrons. That agrees with measured films of In₂O₃ and (Mg,Zn)O, in which F is a shallow donor, though most of their F gives no carrier. HSE06's gap of amorphous InGaZnO₄ is 21% under measured ones, and DD-PBE0's and HISS's are 8 to 9% over."], "members": [{"member": "In:Ga:Zn = 2:1:0, cooled at 10 K/ps", "note": "Over 13 of 16 sites, with a standard error of about 0.15. At 9 of the 13 the trap is shallow in r²SCAN, and a larger cell may not hold it. Hops were searched at 16 sites, which lets a form settle lower.", "r²SCAN": 1.41, "HSE06": 1.22, "DD-PBE0": 0.89, "HISS": 0.94, "HSE06, relaxed": 1.18}, {"member": "In:Ga:Zn = 2:1:1, cooled at 10 K/ps", "note": "Over 13 of 16 sites, with a standard error of about 0.26. At 1 of the 16 sites r²SCAN found no trap for further electrons at the defect. At 9 of the 13 the trap is shallow in r²SCAN, and a larger cell may not hold it. Hops were searched at 16 sites, which lets a form settle lower.", "r²SCAN": 0.82, "HSE06": 0.71, "DD-PBE0": 0.37, "HISS": 0.58, "HSE06, relaxed": 0.65}, {"member": "In:Ga:Zn = 4:2:3, cooled at 10 K/ps", "note": "Over 12 of 12 sites, with a standard error of about 0.14. At 11 of the 12 the trap is shallow in r²SCAN, and a larger cell may not hold it. Hops were searched at 11 sites, which lets a form settle lower.", "r²SCAN": 0.69, "HSE06": 0.53, "DD-PBE0": 0.17, "HISS": 0.3, "HSE06, relaxed": 0.51}, {"member": "In:Ga:Zn = 2:1:2, cooled at 10 K/ps", "note": "Over 13 of 14 sites, with a standard error of about 0.16. At 1 of the 14 sites r²SCAN found no trap for further electrons at the defect. At 12 of the 13 the trap is shallow in r²SCAN, and a larger cell may not hold it. Hops were searched at 14 sites, which lets a form settle lower.", "r²SCAN": 1.07, "HSE06": 0.9, "DD-PBE0": 0.55, "HISS": 0.71, "HSE06, relaxed": 0.85}, {"member": "In:Ga:Zn = 2:1:3, cooled at 10 K/ps", "note": "Over 12 of 14 sites, with a standard error of about 0.12. At 11 of the 12 the trap is shallow in r²SCAN, and a larger cell may not hold it. Hops were searched at 14 sites, which lets a form settle lower.", "r²SCAN": 0.87, "HSE06": 0.72, "DD-PBE0": 0.4, "HISS": 0.56, "HSE06, relaxed": 0.68}], "agreement": {"margin": 0.37, "all methods": {"on_each_member's_sign": {"agree": 3, "disagree": 0, "too_close_to_tell": 2}, "on_each_pair's_order": {"agree": 2, "disagree": 0, "too_close_to_tell": 8}}, "HSE06 against r²SCAN": {"on_each_member's_sign": {"agree": 5, "disagree": 0}, "on_each_pair's_order": {"agree": 3, "disagree": 0, "too_close_to_tell": 7}, "mean_difference": -0.156, "mean_absolute_difference_as_percent_of_the_mean_size": 16.0, "mean_absolute_difference_in_changes_between_members_as_percent_of_their_mean_size": null}, "DD-PBE0 against r²SCAN": {"on_each_member's_sign": {"agree": 3, "disagree": 0, "too_close_to_tell": 2}, "on_each_pair's_order": {"agree": 4, "disagree": 0, "too_close_to_tell": 6}, "mean_difference": -0.496, "mean_absolute_difference_as_percent_of_the_mean_size": 51.0, "mean_absolute_difference_in_changes_between_members_as_percent_of_their_mean_size": null}, "HISS against r²SCAN": {"on_each_member's_sign": {"agree": 4, "disagree": 0, "too_close_to_tell": 1}, "on_each_pair's_order": {"agree": 3, "disagree": 0, "too_close_to_tell": 7}, "mean_difference": -0.354, "mean_absolute_difference_as_percent_of_the_mean_size": 36.4, "mean_absolute_difference_in_changes_between_members_as_percent_of_their_mean_size": null}, "HSE06, relaxed against r²SCAN": {"on_each_member's_sign": {"agree": 5, "disagree": 0}, "on_each_pair's_order": {"agree": 3, "disagree": 0, "too_close_to_tell": 7}, "mean_difference": -0.198, "mean_absolute_difference_as_percent_of_the_mean_size": 20.4, "mean_absolute_difference_in_changes_between_members_as_percent_of_their_mean_size": null}}}, {"quantity": "the mean over sites of the Fermi level at which the ion at charge +1 would take two electrons and part into a neutral vacancy and a distant ion, from the conduction edge, in eV", "methods_and_checks": ["Plane-wave PAW DFT in our DFT code, in periodic amorphous cells of about 72 metal atoms that a learned potential quenched and r²SCAN relaxed. r²SCAN found the structures, and the hybrids are single points there. DD-PBE0 has 1/ε∞ of exact exchange, and HISS is a double range-separated hybrid. Each site is an O that was chosen at random, apart from its cell's others. \"HSE06, relaxed\" is no single point, but has each structure converged again in HSE06. At each charge DFT relaxed starting structures about the site. Where a first round of those gave a form of the wanted sort, with an even number of electrons, a learned potential proposed more. The lowest form of that sort was taken, which needn't be the lowest in the cell. Where hops were searched, it then settled, step by step, into any lower minimum that it reaches with its charge kept, either over less than 0.2 eV or, if that minimum is no hop away, by a way no higher than its lowest hop. The film wasn't annealed about it. At +1 it's the ion F⁻ at the chosen O's site, or within 2.5 Å of it. At −1, r²SCAN searched for a form that traps two further electrons on metals, of which one lies within 4.2 Å of that site or of the ion. Where there is none, or the level (+1/−1) lies over the conduction edge, it's a shallow donor as far as this search shows, and any such trap is at most metastable. Its starts had the ion at or beside its site, so that form and level are for an ion that has had no time to diffuse away. Parting into a neutral vacancy and a distant ion is often lower, and is estimated apart, where both were calculated. That adds the vacancy's formation energy to that of the added ion that is its cell's lowest in r²SCAN, with no interaction or barrier. Charge 0 wasn't searched, since all three traps of one electron that we tested gave it to the band in a larger cell. A formation energy has the Fermi level at the same method's conduction edge, counts F from ½F₂ and O from ½O₂ at rest, and has Kumagai and Oba's correction for a charge's images. A level (q/q′) is the Fermi level at which those charges' lowest forms tie. Unless they say otherwise, levels are counted from the same method's conduction edge in the perfect cell, with its atoms at rest, so a positive one is in the band. The valence edge is that cell's highest filled level, and a level under it means that the holes would rather be in the band. Two charges' forms may lie at different places, and what is calculated from both then includes the energy of that move. A site that has no such form, as one that traps nothing, has no value. Two sites that lead to one form count once. The methods share their sites, so they can agree on a difference that is only the sites' scatter. At 30 sites of ten such defects in three compositions, r²SCAN's search was repeated with up to twice the starts and other random shakes. Of their 55 forms, 51 kept their energy within 0.05 eV. The other four differed by 0.3 to 0.5 eV (20 to 35% of r²SCAN's mean gap), two each way, so a search can miss a lower form. The two that fell were among the five traps beside F or Cl, so the level (+1/−1) may well be too high, there by 0.15 eV. In cells four times as large, relaxed again in r²SCAN at the lower cutoff and with no new search, 55 formation energies moved by 0.13 eV, and 39 levels by 0.12 (root mean squares; both about 9% of that gap). Those of charged added O, of two holes and of two trapped electrons moved by up to 0.5. At the same structures, 16 r²SCAN levels differed in VASP by 0.04 eV, and 47 formation energies by 0.08 (root mean squares; 3 and 6% of that gap). From each method's conduction edge, 27 two-electron levels of added O, and of N, F or Cl in an O's place, lay on average 0.60 eV higher in r²SCAN than in the RPA with G₀W₀'s edge, and 0.42 higher in HSE06 (20 and 14% of G₀W₀'s gap). DD-PBE0's and HISS's differed from the RPA's by 2 and 4% of it (root mean squares). No energy or level of this defect in an amorphous film was compared with a measurement, so those and their trends with composition are unchecked. In crystals, the enthalpies of making ZnF₂ and GaF₃ from their metals' oxides and F₂, with O₂ given off, were compared with measured ones, at 298 K and with r²SCAN's harmonic modes. HSE06's were 2.5% off (0.05 eV for each F; a root mean square), within our bar of 0.2 eV, r²SCAN's and DD-PBE0's 3%, and HISS's 6%. In crystalline In₂O₃ and ZnO, r²SCAN's search found no form that traps further electrons. That agrees with measured films of In₂O₃ and (Mg,Zn)O, in which F is a shallow donor, though most of their F gives no carrier. HSE06's gap of amorphous InGaZnO₄ is 21% under measured ones, and DD-PBE0's and HISS's are 8 to 9% over."], "members": [{"member": "In:Ga:Zn = 2:1:0, cooled at 10 K/ps", "note": "Over 11 of 16 sites, with a standard error of about 0.05. Those that have it needn't be typical. At 4 of the 11 the vacancy is shallow in r²SCAN. Hops were searched at 16 sites, which lets a form settle lower.", "r²SCAN": 1.08, "HSE06": 0.95, "DD-PBE0": 0.62, "HISS": 0.66, "HSE06, relaxed": 0.92}, {"member": "In:Ga:Zn = 2:1:1, cooled at 10 K/ps", "note": "Over 13 of 16 sites, with a standard error of about 0.03. Hops were searched at 16 sites, which lets a form settle lower.", "r²SCAN": 0.84, "HSE06": 0.68, "DD-PBE0": 0.32, "HISS": 0.41, "HSE06, relaxed": 0.64}, {"member": "In:Ga:Zn = 4:2:3, cooled at 10 K/ps", "note": "Over 10 of 12 sites, with a standard error of about 0.05. At 2 of the 10 the vacancy is shallow in r²SCAN. Hops were searched at 11 sites, which lets a form settle lower.", "r²SCAN": 0.83, "HSE06": 0.66, "DD-PBE0": 0.31, "HISS": 0.42, "HSE06, relaxed": 0.62}, {"member": "In:Ga:Zn = 2:1:2, cooled at 10 K/ps", "note": "Over 13 of 14 sites, with a standard error of about 0.06. At 3 of the 13 the vacancy is shallow in r²SCAN. Hops were searched at 14 sites, which lets a form settle lower.", "r²SCAN": 0.92, "HSE06": 0.76, "DD-PBE0": 0.41, "HISS": 0.5}, {"member": "In:Ga:Zn = 2:1:3, cooled at 10 K/ps", "note": "Over 12 of 14 sites, with a standard error of about 0.09. At 4 of the 12 the vacancy is shallow in r²SCAN. Hops were searched at 14 sites, which lets a form settle lower.", "r²SCAN": 0.87, "HSE06": 0.71, "DD-PBE0": 0.38, "HISS": 0.46, "HSE06, relaxed": 0.67}], "agreement": {"margin": 0.12, "all methods": {"on_each_member's_sign": {"agree": 5, "disagree": 0}, "on_each_pair's_order": {"agree": 4, "disagree": 0, "too_close_to_tell": 6}}, "HSE06 against r²SCAN": {"on_each_member's_sign": {"agree": 5, "disagree": 0}, "on_each_pair's_order": {"agree": 4, "disagree": 0, "too_close_to_tell": 6}, "mean_difference": -0.156, "mean_absolute_difference_as_percent_of_the_mean_size": 17.2, "mean_absolute_difference_in_changes_between_members_as_percent_of_their_mean_size": null}, "DD-PBE0 against r²SCAN": {"on_each_member's_sign": {"agree": 5, "disagree": 0}, "on_each_pair's_order": {"agree": 4, "disagree": 0, "too_close_to_tell": 6}, "mean_difference": -0.5, "mean_absolute_difference_as_percent_of_the_mean_size": 55.1, "mean_absolute_difference_in_changes_between_members_as_percent_of_their_mean_size": null}, "HISS against r²SCAN": {"on_each_member's_sign": {"agree": 5, "disagree": 0}, "on_each_pair's_order": {"agree": 4, "disagree": 0, "too_close_to_tell": 6}, "mean_difference": -0.418, "mean_absolute_difference_as_percent_of_the_mean_size": 46.0, "mean_absolute_difference_in_changes_between_members_as_percent_of_their_mean_size": null}, "HSE06, relaxed against r²SCAN": {"on_each_member's_sign": {"agree": 4, "disagree": 0}, "on_each_pair's_order": {"agree": 3, "disagree": 0, "too_close_to_tell": 3}, "mean_difference": -0.192, "mean_absolute_difference_as_percent_of_the_mean_size": 21.3, "mean_absolute_difference_in_changes_between_members_as_percent_of_their_mean_size": 19.2}}}, {"quantity": "the mean over sites of the energy of filling the same site's vacancy from ½F₂, from charge 0 to +1, with electrons at the conduction edge, in eV", "methods_and_checks": ["Plane-wave PAW DFT in our DFT code, in periodic amorphous cells of about 72 metal atoms that a learned potential quenched and r²SCAN relaxed. r²SCAN found the structures, and the hybrids are single points there. DD-PBE0 has 1/ε∞ of exact exchange, and HISS is a double range-separated hybrid. Each site is an O that was chosen at random, apart from its cell's others. \"HSE06, relaxed\" is no single point, but has each structure converged again in HSE06. At each charge DFT relaxed starting structures about the site. Where a first round of those gave a form of the wanted sort, with an even number of electrons, a learned potential proposed more. The lowest form of that sort was taken, which needn't be the lowest in the cell. Where hops were searched, it then settled, step by step, into any lower minimum that it reaches with its charge kept, either over less than 0.2 eV or, if that minimum is no hop away, by a way no higher than its lowest hop. The film wasn't annealed about it. At +1 it's the ion F⁻ at the chosen O's site, or within 2.5 Å of it. At −1, r²SCAN searched for a form that traps two further electrons on metals, of which one lies within 4.2 Å of that site or of the ion. Where there is none, or the level (+1/−1) lies over the conduction edge, it's a shallow donor as far as this search shows, and any such trap is at most metastable. Its starts had the ion at or beside its site, so that form and level are for an ion that has had no time to diffuse away. Parting into a neutral vacancy and a distant ion is often lower, and is estimated apart, where both were calculated. That adds the vacancy's formation energy to that of the added ion that is its cell's lowest in r²SCAN, with no interaction or barrier. Charge 0 wasn't searched, since all three traps of one electron that we tested gave it to the band in a larger cell. A formation energy has the Fermi level at the same method's conduction edge, counts F from ½F₂ and O from ½O₂ at rest, and has Kumagai and Oba's correction for a charge's images. A level (q/q′) is the Fermi level at which those charges' lowest forms tie. Unless they say otherwise, levels are counted from the same method's conduction edge in the perfect cell, with its atoms at rest, so a positive one is in the band. The valence edge is that cell's highest filled level, and a level under it means that the holes would rather be in the band. Two charges' forms may lie at different places, and what is calculated from both then includes the energy of that move. A site that has no such form, as one that traps nothing, has no value. Two sites that lead to one form count once. The methods share their sites, so they can agree on a difference that is only the sites' scatter. At 30 sites of ten such defects in three compositions, r²SCAN's search was repeated with up to twice the starts and other random shakes. Of their 55 forms, 51 kept their energy within 0.05 eV. The other four differed by 0.3 to 0.5 eV (20 to 35% of r²SCAN's mean gap), two each way, so a search can miss a lower form. The two that fell were among the five traps beside F or Cl, so the level (+1/−1) may well be too high, there by 0.15 eV. In cells four times as large, relaxed again in r²SCAN at the lower cutoff and with no new search, 55 formation energies moved by 0.13 eV, and 39 levels by 0.12 (root mean squares; both about 9% of that gap). Those of charged added O, of two holes and of two trapped electrons moved by up to 0.5. At the same structures, 16 r²SCAN levels differed in VASP by 0.04 eV, and 47 formation energies by 0.08 (root mean squares; 3 and 6% of that gap). From each method's conduction edge, 27 two-electron levels of added O, and of N, F or Cl in an O's place, lay on average 0.60 eV higher in r²SCAN than in the RPA with G₀W₀'s edge, and 0.42 higher in HSE06 (20 and 14% of G₀W₀'s gap). DD-PBE0's and HISS's differed from the RPA's by 2 and 4% of it (root mean squares). No energy or level of this defect in an amorphous film was compared with a measurement, so those and their trends with composition are unchecked. In crystals, the enthalpies of making ZnF₂ and GaF₃ from their metals' oxides and F₂, with O₂ given off, were compared with measured ones, at 298 K and with r²SCAN's harmonic modes. HSE06's were 2.5% off (0.05 eV for each F; a root mean square), within our bar of 0.2 eV, r²SCAN's and DD-PBE0's 3%, and HISS's 6%. In crystalline In₂O₃ and ZnO, r²SCAN's search found no form that traps further electrons. That agrees with measured films of In₂O₃ and (Mg,Zn)O, in which F is a shallow donor, though most of their F gives no carrier. HSE06's gap of amorphous InGaZnO₄ is 21% under measured ones, and DD-PBE0's and HISS's are 8 to 9% over."], "members": [{"member": "In:Ga:Zn = 2:1:0, cooled at 10 K/ps", "note": "Over 10 of 16 sites, with a standard error of about 0.08. Those that have it needn't be typical. Hops were searched at 16 sites, which lets a form settle lower.", "r²SCAN": -5.07, "HSE06": -4.69, "DD-PBE0": -4.39, "HISS": -4.79, "HSE06, relaxed": -4.64}, {"member": "In:Ga:Zn = 2:1:1, cooled at 10 K/ps", "note": "Over 15 of 16 sites, with a standard error of about 0.08. Hops were searched at 16 sites, which lets a form settle lower.", "r²SCAN": -4.82, "HSE06": -4.42, "DD-PBE0": -4.11, "HISS": -4.51, "HSE06, relaxed": -4.38}, {"member": "In:Ga:Zn = 4:2:3, cooled at 10 K/ps", "note": "Over 10 of 12 sites, with a standard error of about 0.09. Hops were searched at 11 sites, which lets a form settle lower.", "r²SCAN": -4.89, "HSE06": -4.5, "DD-PBE0": -4.2, "HISS": -4.64, "HSE06, relaxed": -4.44}, {"member": "In:Ga:Zn = 2:1:2, cooled at 10 K/ps", "note": "Over 10 of 14 sites, with a standard error of about 0.10. Those that have it needn't be typical. Hops were searched at 14 sites, which lets a form settle lower.", "r²SCAN": -4.97, "HSE06": -4.57, "DD-PBE0": -4.27, "HISS": -4.69, "HSE06, relaxed": -4.54}, {"member": "In:Ga:Zn = 2:1:3, cooled at 10 K/ps", "note": "Over 12 of 14 sites, with a standard error of about 0.14. Hops were searched at 14 sites, which lets a form settle lower.", "r²SCAN": -4.82, "HSE06": -4.44, "DD-PBE0": -4.15, "HISS": -4.58, "HSE06, relaxed": -4.39}], "agreement": {"margin": 0.2, "all methods": {"on_each_member's_sign": {"agree": 5, "disagree": 0}, "on_each_pair's_order": {"agree": 2, "disagree": 0, "too_close_to_tell": 8}}, "HSE06 against r²SCAN": {"on_each_member's_sign": {"agree": 5, "disagree": 0}, "on_each_pair's_order": {"agree": 2, "disagree": 0, "too_close_to_tell": 8}, "mean_difference": 0.39, "mean_absolute_difference_as_percent_of_the_mean_size": 7.9, "mean_absolute_difference_in_changes_between_members_as_percent_of_their_mean_size": null}, "DD-PBE0 against r²SCAN": {"on_each_member's_sign": {"agree": 5, "disagree": 0}, "on_each_pair's_order": {"agree": 2, "disagree": 0, "too_close_to_tell": 8}, "mean_difference": 0.69, "mean_absolute_difference_as_percent_of_the_mean_size": 14.0, "mean_absolute_difference_in_changes_between_members_as_percent_of_their_mean_size": null}, "HISS against r²SCAN": {"on_each_member's_sign": {"agree": 5, "disagree": 0}, "on_each_pair's_order": {"agree": 2, "disagree": 0, "too_close_to_tell": 8}, "mean_difference": 0.272, "mean_absolute_difference_as_percent_of_the_mean_size": 5.5, "mean_absolute_difference_in_changes_between_members_as_percent_of_their_mean_size": null}, "HSE06, relaxed against r²SCAN": {"on_each_member's_sign": {"agree": 5, "disagree": 0}, "on_each_pair's_order": {"agree": 2, "disagree": 0, "too_close_to_tell": 8}, "mean_difference": 0.436, "mean_absolute_difference_as_percent_of_the_mean_size": 8.9, "mean_absolute_difference_in_changes_between_members_as_percent_of_their_mean_size": null}}}, {"quantity": "the mean over sites of the energy of filling the same site's vacancy from ½F₂, from charge +2 to +1, with electrons at the conduction edge, in eV", "methods_and_checks": ["Plane-wave PAW DFT in our DFT code, in periodic amorphous cells of about 72 metal atoms that a learned potential quenched and r²SCAN relaxed. r²SCAN found the structures, and the hybrids are single points there. DD-PBE0 has 1/ε∞ of exact exchange, and HISS is a double range-separated hybrid. Each site is an O that was chosen at random, apart from its cell's others. \"HSE06, relaxed\" is no single point, but has each structure converged again in HSE06. At each charge DFT relaxed starting structures about the site. Where a first round of those gave a form of the wanted sort, with an even number of electrons, a learned potential proposed more. The lowest form of that sort was taken, which needn't be the lowest in the cell. Where hops were searched, it then settled, step by step, into any lower minimum that it reaches with its charge kept, either over less than 0.2 eV or, if that minimum is no hop away, by a way no higher than its lowest hop. The film wasn't annealed about it. At +1 it's the ion F⁻ at the chosen O's site, or within 2.5 Å of it. At −1, r²SCAN searched for a form that traps two further electrons on metals, of which one lies within 4.2 Å of that site or of the ion. Where there is none, or the level (+1/−1) lies over the conduction edge, it's a shallow donor as far as this search shows, and any such trap is at most metastable. Its starts had the ion at or beside its site, so that form and level are for an ion that has had no time to diffuse away. Parting into a neutral vacancy and a distant ion is often lower, and is estimated apart, where both were calculated. That adds the vacancy's formation energy to that of the added ion that is its cell's lowest in r²SCAN, with no interaction or barrier. Charge 0 wasn't searched, since all three traps of one electron that we tested gave it to the band in a larger cell. A formation energy has the Fermi level at the same method's conduction edge, counts F from ½F₂ and O from ½O₂ at rest, and has Kumagai and Oba's correction for a charge's images. A level (q/q′) is the Fermi level at which those charges' lowest forms tie. Unless they say otherwise, levels are counted from the same method's conduction edge in the perfect cell, with its atoms at rest, so a positive one is in the band. The valence edge is that cell's highest filled level, and a level under it means that the holes would rather be in the band. Two charges' forms may lie at different places, and what is calculated from both then includes the energy of that move. A site that has no such form, as one that traps nothing, has no value. Two sites that lead to one form count once. The methods share their sites, so they can agree on a difference that is only the sites' scatter. At 30 sites of ten such defects in three compositions, r²SCAN's search was repeated with up to twice the starts and other random shakes. Of their 55 forms, 51 kept their energy within 0.05 eV. The other four differed by 0.3 to 0.5 eV (20 to 35% of r²SCAN's mean gap), two each way, so a search can miss a lower form. The two that fell were among the five traps beside F or Cl, so the level (+1/−1) may well be too high, there by 0.15 eV. In cells four times as large, relaxed again in r²SCAN at the lower cutoff and with no new search, 55 formation energies moved by 0.13 eV, and 39 levels by 0.12 (root mean squares; both about 9% of that gap). Those of charged added O, of two holes and of two trapped electrons moved by up to 0.5. At the same structures, 16 r²SCAN levels differed in VASP by 0.04 eV, and 47 formation energies by 0.08 (root mean squares; 3 and 6% of that gap). From each method's conduction edge, 27 two-electron levels of added O, and of N, F or Cl in an O's place, lay on average 0.60 eV higher in r²SCAN than in the RPA with G₀W₀'s edge, and 0.42 higher in HSE06 (20 and 14% of G₀W₀'s gap). DD-PBE0's and HISS's differed from the RPA's by 2 and 4% of it (root mean squares). No energy or level of this defect in an amorphous film was compared with a measurement, so those and their trends with composition are unchecked. In crystals, the enthalpies of making ZnF₂ and GaF₃ from their metals' oxides and F₂, with O₂ given off, were compared with measured ones, at 298 K and with r²SCAN's harmonic modes. HSE06's were 2.5% off (0.05 eV for each F; a root mean square), within our bar of 0.2 eV, r²SCAN's and DD-PBE0's 3%, and HISS's 6%. In crystalline In₂O₃ and ZnO, r²SCAN's search found no form that traps further electrons. That agrees with measured films of In₂O₃ and (Mg,Zn)O, in which F is a shallow donor, though most of their F gives no carrier. HSE06's gap of amorphous InGaZnO₄ is 21% under measured ones, and DD-PBE0's and HISS's are 8 to 9% over."], "members": [{"member": "In:Ga:Zn = 2:1:0, cooled at 10 K/ps", "note": "Over 9 of 16 sites, with a standard error of about 0.13. Those that have it needn't be typical. Hops were searched at 16 sites, which lets a form settle lower.", "r²SCAN": -3.98, "HSE06": -3.9, "DD-PBE0": -4.26, "HISS": -4.57, "HSE06, relaxed": -3.94}, {"member": "In:Ga:Zn = 2:1:1, cooled at 10 K/ps", "note": "Over 15 of 16 sites, with a standard error of about 0.11. Hops were searched at 16 sites, which lets a form settle lower.", "r²SCAN": -4.51, "HSE06": -4.5, "DD-PBE0": -4.92, "HISS": -5.26, "HSE06, relaxed": -4.53}, {"member": "In:Ga:Zn = 4:2:3, cooled at 10 K/ps", "note": "Over 9 of 12 sites, with a standard error of about 0.11. Those that have it needn't be typical. Hops were searched at 11 sites, which lets a form settle lower.", "r²SCAN": -4.34, "HSE06": -4.35, "DD-PBE0": -4.76, "HISS": -5.13, "HSE06, relaxed": -4.37}, {"member": "In:Ga:Zn = 2:1:2, cooled at 10 K/ps", "note": "Over 12 of 14 sites, with a standard error of about 0.15. Hops were searched at 14 sites, which lets a form settle lower.", "r²SCAN": -4.46, "HSE06": -4.43, "DD-PBE0": -4.83, "HISS": -5.13}, {"member": "In:Ga:Zn = 2:1:3, cooled at 10 K/ps", "note": "Over 11 of 14 sites, with a standard error of about 0.13. Those that have it needn't be typical. Hops were searched at 14 sites, which lets a form settle lower.", "r²SCAN": -4.33, "HSE06": -4.32, "DD-PBE0": -4.7, "HISS": -5.05, "HSE06, relaxed": -4.34}], "agreement": {"margin": 0.21, "all methods": {"on_each_member's_sign": {"agree": 5, "disagree": 0}, "on_each_pair's_order": {"agree": 4, "disagree": 0, "too_close_to_tell": 6}}, "HSE06 against r²SCAN": {"on_each_member's_sign": {"agree": 5, "disagree": 0}, "on_each_pair's_order": {"agree": 4, "disagree": 0, "too_close_to_tell": 6}, "mean_difference": 0.024, "mean_absolute_difference_as_percent_of_the_mean_size": 0.6, "mean_absolute_difference_in_changes_between_members_as_percent_of_their_mean_size": 16.8}, "DD-PBE0 against r²SCAN": {"on_each_member's_sign": {"agree": 5, "disagree": 0}, "on_each_pair's_order": {"agree": 4, "disagree": 0, "too_close_to_tell": 6}, "mean_difference": -0.37, "mean_absolute_difference_as_percent_of_the_mean_size": 8.6, "mean_absolute_difference_in_changes_between_members_as_percent_of_their_mean_size": 26.9}, "HISS against r²SCAN": {"on_each_member's_sign": {"agree": 5, "disagree": 0}, "on_each_pair's_order": {"agree": 4, "disagree": 0, "too_close_to_tell": 6}, "mean_difference": -0.704, "mean_absolute_difference_as_percent_of_the_mean_size": 16.3, "mean_absolute_difference_in_changes_between_members_as_percent_of_their_mean_size": 40.3}, "HSE06, relaxed against r²SCAN": {"on_each_member's_sign": {"agree": 4, "disagree": 0}, "on_each_pair's_order": {"agree": 3, "disagree": 0, "too_close_to_tell": 3}, "mean_difference": -0.005, "mean_absolute_difference_as_percent_of_the_mean_size": 0.6, "mean_absolute_difference_in_changes_between_members_as_percent_of_their_mean_size": 13.8}}}]}